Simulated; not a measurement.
{"formula": "Sc4Sb2TeSe", "space_group": "P2/m", "property": "optical response and colour of a metal", "method": {"name": "r²SCAN", "program": "dft", "known_error": "In our tests on 21 metals, its reflectance near 633 nm missed the measured one by 4 percentage points in the median, but by 19 to 28 in copper, TiN and AuAl₂, and in an earlier test by 38 in VN."}, "notes": ["The spectrum is that of independent particles, without local fields or spin–orbit coupling. The free electrons' damping isn't calculated, but taken as 0.1 eV. The transitions between bands are smeared by 0.1 eV, and their lifetimes, which would smooth peaks and dips, are left out.", "A reflectance is a flat surface's at normal incidence, and the colour is that of its mirror reflection in daylight. They and ε are means over polarisations. The film is free-standing and has that mean ε, and the sunlight is AM1.5G. The sphere is far smaller than the wavelength, and a value for a range is a mean over photon energy.", "The lowest plasmon is taken as the first energy at which ε₁ rises through zero with an ε₂ under 2, or under 5 if that zero is sharp. The strongest peak of energy loss can lie far higher. Over 8 eV ε₁ often grazes zero, so the plasmon can be many eV wide, and another zero could have counted. Its energy hasn't been tested against measurement."], "structure": {"cell": {"a": 7.089, "b": 4.086, "c": 7.095, "beta": 109.41}, "sites": [["Sc", "2m", 0.2469, 0, 0.7384], ["Sc", "2n", 0.2537, 0.5, 0.2608], ["Sb", "1a", 0, 0, 0], ["Sb", "1f", 0, 0.5, 0.5], ["Te", "1e", 0.5, 0.5, 0], ["Se", "1g", 0.5, 0, 0.5]], "relaxed_in": "r²SCAN", "starting_structure": "a calculated one from the Alexandria database"}, "values": {"unscreened_plasma_energy_of_free_electrons_eV": 3.96, "least_unscreened_plasma_energy_over_polarisations_eV": 3.86, "polarisation_of_plasmon_and_onset": "none, as they are those of the mean ε", "lowest_plasmon_eV": 16.5, "interband_onset_eV": null, "reflectance_percent": {"450 nm": 36, "550 nm": 34, "633 nm": 34, "650 nm": 34}, "permittivity_at_633_nm": {"ε1": 5.8, "ε2": 8.8}, "interband_ε2": {"0.5 eV": 6.3, "0.75 eV": 4.0, "1 eV": 5.0, "1.25 eV": 6.6, "1.5 eV": 8.0, "2 eV": 8.5, "3 eV": 10, "5 eV": 8.0}, "colour_CIELAB": {"L*": 65, "a*": 0, "b*": -2, "C*": 2}, "sunlight_absorbed_by_an_opaque_piece_percent": 59, "daylight_through_a_10_nm_film_percent": 43, "width_of_hyperbolic_range_eV": 0.0, "absorption_of_a_small_sphere_in_water_um2_per_um3": {"400 to 700 nm": 14, "700 to 1350 nm": 11}, "mean_interband_ε2_from_800_to_2500_nm": 5.7}, "ground_state": {"method": "r²SCAN", "program": "dft", "energy_above_hull_meV_per_atom": 52, "magnetic_order": "none"}, "notes_on_the_results": {"notes": ["The free electrons' plasma energy is 3.96 eV (4.1 along a, 3.9 along b and 3.9 perpendicular to the ab plane). The mean ε₁ first rises through zero at 1.11 eV, but with an ε₂ of 6.9 that is too damped to count as a plasmon. The lowest zero that is sharp, or has little loss, is the plasmon at 16.50 eV.", "Up to 8 eV, the mean ε₂ of the transitions between bands has a local peak of 10 at 3.0 eV. It is already over 1 at 0.3 eV, the lowest energy that is looked at, so no onset is given. A clear window, in which it stays under 1 just above the plasmon, is looked for only where the plasmon lies under 5 eV.", "Between 0.5 and 5 eV, a small sphere of it in water absorbs with its most prominent peak at 1.00 eV, where its cross-section for each volume is 16 μm² per μm³ and ε is −2.9 + 5.8i for the polarisation that absorbs most. By 5 eV that cross-section has risen further, to 54. The sphere's plasmon needs ε₁ near −3.5 and a small ε₂.", "From 4.94 eV to 6.10 eV, ε₁ is negative for one polarisation and positive for another, and that is the widest of several such stretches. But to count as hyperbolic it has to be larger in size than ε₂ in both, and no such range is 0.05 eV wide. Within that stretch it comes nearest at 5.68 eV, where ε is −0.53 + 7.1i at 8° from c and 0.54 + 7.2i nearly perpendicular to the bc plane."]}, "run_times": {"this_property": ["r²SCAN single point with independent-particle optics (8 atoms, 324 k-points, 129 bands, k·p interpolation between the k-points): 2.6 min on 4 vCPUs (AMD EPYC)."]}}